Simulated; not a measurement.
{"formula": "Rb2KRhF6", "space_group": "Fm-3m", "property": "band gap under pressure", "method": {"name": "r²SCAN, from cells of slightly less and more volume with the shape and atoms relaxed, at 0 K", "program": "dft", "known_error": "In our tests of r²SCAN on nine mostly stiff crystals without moments, the gap's dE/d ln V was on average 1.0 eV from the measured one and its dE/dP 7 meV per GPa, though a soft crystal's error per GPa can be many times that."}, "notes": ["The remaining notes are on the crystal's structure and ground state.", "In our tests on compounds of Rh, Ir, Pd, Pt or Au with oxygen or a halogen, the gap in r²SCAN was typically 30 to 50% narrower than HSE06's, which may itself be too wide."], "structure": {"cell": {"a": 8.902}, "sites": [["Rb", "8c", 0.25, 0.25, 0.25], ["K", "4a", 0, 0, 0], ["Rh", "4b", 0.5, 0.5, 0.5], ["F", "24e", 0.2776, 0, 0]], "relaxed_in": "r²SCAN", "starting_structure": "a measured one from the Crystallography Open Database"}, "values": {"gap_slope_with_pressure_meV_per_GPa": 39.3, "gap_slope_with_log_volume_eV": -1.68, "least_direct_gap_slope_with_log_volume_eV": -1.68, "hydrostatic_bulk_modulus_GPa": 42.7}, "ground_state": {"method": "r²SCAN", "program": "dft", "energy_above_hull_meV_per_atom": 0, "band_gap_eV": 2.82, "magnetic_order": "none"}, "notes_on_the_results": {"notes": ["With 2% less and more volume (steps of 0.02 in ln V), and the shape and atoms relaxed, the pressure changes by +0.90 and −0.80 GPa, which is a bulk modulus of 42.7 GPa.", "The r²SCAN gap changes by +35 meV when squeezed and by −32 meV when stretched, so dE/d ln V is −1.68 eV and dE/dP is 39.3 meV per GPa.", "The gap stays direct, so the least direct gap has nearly the same slope."]}, "run_times": {"this_property": ["r²SCAN relaxation in a fixed cell, 3 runs (10 atoms, 6×6×6 k-mesh): from 12 s (1 step) to 17 s (3 steps) on 4 vCPUs (AMD EPYC), summing to 44 s.", "r²SCAN single point with band energies, 3 runs (10 atoms, 4×4×4 k-mesh, bands at 22 k-points): 8 to 10 s each on 4 vCPUs (AMD EPYC), summing to 26 s.", "Together these used 4.7 vCPU-minutes."]}}